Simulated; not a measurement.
{"formula": "La2CuRuO6", "space_group": "P-1", "property": "a calculation that gave no result", "of": {"calculation": "magnetocrystalline anisotropy", "settings": {"functional": "r2SCAN", "self-consistent": false}}, "method": {"name": "magnetocrystalline anisotropy, for the crystal as relaxed in r²SCAN+U (U = 3 eV on Cu)", "program": "dft"}, "notes": ["The remaining notes are on the crystal's structure and ground state.", "r²SCAN+U can choose the wrong magnetic order, or give one to a crystal that really has none.", "Where Cu is beyond divalent, the gap and the moments can be false: r²SCAN with a U gave both to LaCuO₃, whose films are paramagnetic metals (Wang et al., arXiv:2504.07369, 2025)."], "caution": "The crystal's structure or ground state is in some doubt; see the notes after the results.", "structure": {"cell": {"a": 5.396, "b": 5.53, "c": 5.633, "alpha": 119.3, "beta": 116.95, "gamma": 90.16}, "sites": [["La", "2i", 0.2485, 0.7403, 0.5009], ["Cu", "1a", 0, 0, 0], ["Ru", "1e", 0.5, 0.5, 0], ["O", "2i", 0.1786, 0.6809, 0.8906], ["O", "2i", 0.2669, 0.1769, 0.5336], ["O", "2i", 0.3212, 0.2922, 0.1065]], "relaxed_in": "r²SCAN+U (U = 3 eV on Cu)", "starting_structure": "a calculated one from the Alexandria database"}, "ground_state": {"method": "r²SCAN+U", "program": "dft", "energy_above_hull_meV_per_atom": 34, "magnetic_order": "antiferromagnetic"}, "notes_on_the_results": {"notes": ["The anisotropy is not settled, since second variation couldn't be solved, and self-consistent runs alone aren't made for an order of so low a symmetry. The finest k-mesh has 60 points, with a smearing of 0.05 eV.", "The remaining notes are on the crystal's structure and ground state.", "The crystal's relaxation began in space group C2/m with 10 atoms in the primitive cell, and didn't keep that symmetry.", "Against the structure on which the magnetic orders were first compared, the lowest one's relaxation strains the crystal by up to 1.9% and shifts atoms by up to 0.12 Å.", "The crystal has moments on Ru, which has no U, and in our tests on such compounds the gap in r²SCAN+U was typically a third of HSE06's.", "The ground state leaves out spin–orbit coupling, which is strong on Ru, and can change or remove the moments, and with them the order and any gap."]}, "run_times": {"this_calculation": ["r²SCAN single point with force-theorem magnetic anisotropy, stopped by an error (20 atoms, 60 k-points, spin-polarised): 56 s on 16 vCPUs (AMD EPYC).", "r²SCAN single point (20 atoms, 60 k-points, spin-polarised): 39 s on 16 vCPUs (AMD EPYC).", "pymatgen, Ewald sums of magnetic dipoles: 1 s on 4 vCPUs (AMD EPYC).", "Together these used 25 vCPU-minutes."]}}